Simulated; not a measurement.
{"formula": "Sr(N3)F", "space_group": "P2_1/m", "property": "spin–orbit splittings at the band edges", "method": {"name": "r²SCAN with spin–orbit coupling", "program": "dft", "known_error": "In our tests on 11 semiconductors with no atom heavier than tellurium, r²SCAN's split-off energies were typically 5% under the measured ones (in Carrier and Wei, arXiv:cond-mat/0403409), while its gaps are usually too narrow, and its spin splittings have had only one test against measurement (Sakano et al., arXiv:1205.3005)."}, "notes": ["The bands, and so the gap, were made self-consistent with spin–orbit coupling, with no atom moved.", "The crystal has an inversion, which with time reversal keeps every level twofold, so no band's spins are split.", "Coordinates of k are in the reciprocal axes of the conventional cell.", "The remaining notes are on the crystal's structure and ground state.", "r²SCAN makes azides too stable beside N₂. So an azide can seem stable though the real one would release energy by giving off N₂.", "The gap in r²SCAN is typically 20 to 30% too narrow, by our tests."], "values": {"r²SCAN_gap_without_the_coupling_eV": 4.83, "r²SCAN_gap_with_the_coupling_eV": 4.83, "valence_top_at": "zone-boundary point k = (0.5, 0, −0.5)", "conduction_bottom_at": "near k = (0, 0.29, 0.5)", "valence_spin_splitting_meV": 0, "valence_spin_splitting_coefficient_α_eV_Å": 0, "conduction_spin_splitting_meV": 0, "conduction_spin_splitting_coefficient_α_eV_Å": 0}, "structure": {"cell": {"a": 5.57, "b": 3.91, "c": 6.723, "beta": 100.08}, "sites": [["Sr", "2e", 0.1685, 0.25, 0.3075], ["N", "2e", 0.1414, 0.25, 0.8831], ["N", "2e", 0.3373, 0.25, 0.8403], ["N", "2e", 0.5307, 0.25, 0.7966], ["F", "2e", 0.8076, 0.25, 0.4714]], "relaxed_in": "r²SCAN", "starting_structure": "a calculated one from the Alexandria database"}, "ground_state": {"method": "r²SCAN", "program": "dft", "energy_above_hull_meV_per_atom": 77, "magnetic_order": "none"}, "notes_on_the_results": {"notes": ["Without the coupling, neither edge is a threefold level that lies clear of the other bands, so no split-off energy is given."]}, "run_times": {"this_property": ["r²SCAN+SOC single point with band energies (10 atoms, 60 k-points, with a search for the band edges over many further k-points): 6 s on 16 vCPUs (AMD EPYC)."]}}